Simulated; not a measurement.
{"title": "Mg in place of In, by its depth in InN(10-10)", "sort": "surface segregation", "process": "epitaxy on InN from the vapour, or its doping, pretreatment or contamination", "equation": "Mg (deep) + In (shallow) → Mg (shallow) + In (deep)", "surface": "InN(10-10): the unreconstructed m-plane. It is clean.", "series": [{"series": "surface segregation, as the crystal changes (dopant: Mg; its sublattice: cation sites; face: (10-10); cover: none)", "what_changes": "the crystal", "here": "InN"}, {"series": "surface segregation, as the face changes (dopant: Mg; its sublattice: cation sites; crystal: InN; cover: none)", "what_changes": "the face", "here": "(10-10)"}, {"series": "surface segregation, as the dopant changes (its sublattice: cation sites; crystal: InN; face: (10-10); cover: none)", "what_changes": "the dopant", "here": "Mg"}], "method": {"slab": "The slab has 10 atomic layers, and was built at the bulk's r²SCAN+rVV10 lattice constants. Its lowest two layers are held, as is the underside's ending of H. The top's reconstruction and cover were chosen, and weren't tested against others. The dopant was relaxed from the lattice's sites. No other form, such as an interstitial, was searched for. For this record DFT relaxed all but the 48 held atoms of the slab's 176 (In₇₉MgN₈₀H₁₆), in a periodic cell of 14.15 by 11.41 Å at 90° (1.61 nm²) that is 27.5 Å high.", "dft": "Plane-wave PAW DFT in our DFT code, with a cutoff of 510 eV (around which the plane waves fade out), a 2×2 mesh of k-points shifted from Γ by 0.5 and 0.5 of a step, Gaussian smearing of 0.02 eV and a dipole correction. Structures were converged on r²SCAN+rVV10's own forces, to 0.03 eV/Å unless a doubt says otherwise, by our optimiser, in which a learned potential only chooses the next point. Each energy is then a single point with a search for lower electronic states, magnetic ones included. The values in HSE06-D3(BJ), rev-vdW-DF2 and RPBE are such single points on r²SCAN+rVV10's structures, and not those methods' own minima or saddles. RPBE has no dispersion term, so can put a state that dispersion binds, as it does a large adsorbed molecule, far too high.", "search": "Each slab was relaxed by DFT from the built lattice, with no search for rebuilt forms, so a lower form may exist.", "warnings": "The optimiser's points go through the program's interface for dynamics, which can warn of a trajectory's energy whenever the search jumps to an unrelated structure. A real change of electronic state at a given structure shows against its single point, and is then listed as a doubt."}, "known_errors": ["This sort of step missed our check against measurements. Against 6 measured segregation enthalpies on Si(001) and Ge(001), r²SCAN+rVV10 was off by 0.29 eV on average (53% of their mean size), and too low in 4. On the same structures the error was 0.30 eV (53%) in HSE06-D3(BJ), 0.26 eV (47%) in rev-vdW-DF2, 0.28 eV (51%) in RPBE. Of 9 differences over 0.3 eV between those cases, r²SCAN+rVV10 had the right sign in 8, and was off by 0.39 eV (72%) on average. The references are all one laboratory's, from growth that may not have reached equilibrium, and no compound was checked.", "On our structures, mostly of non-metals, VASP's single points repeated 133 of r²SCAN+rVV10's barriers to 0.008 eV on average (1% of their mean size), and 159 reaction energies to 0.012 eV (1%). A finer k-mesh moved such values by under 0.01 eV on average (under 1%), and by 0.17 eV at most.", "Segregation energies can depend more on the k-mesh than that average, where the dopant gives a carrier. A dopant can also give its carrier to the surface's own states, and its energy then needn't have levelled off by the deep reference's layer.", "Energies are electronic ones, extrapolated to no smearing, with no zero-point, thermal or entropy terms and no spin–orbit coupling. They hold for this slab and coverage, and the slab's size wasn't varied for this case."], "doubts": ["Some of these results are doubtful; see the notes after them."], "values": [{"quantity": "segregation energy to the top atomic layer", "definition": "The neutral slab's energy with the Mg atom there, less that with it in the sixth atomic layer, so it's negative where the shallower site is favoured. There is one Mg atom to 161 Å² of the face, so neither state is the dilute bulk's. A state whose carrier was spread out was also relaxed from the structure and moments of one in which it's trapped.", "eV": {"r²SCAN+rVV10": -0.94, "HSE06-D3(BJ)": -1.39, "rev-vdW-DF2": -0.55, "RPBE": -0.53}, "agreement": "The slab's 3 methods with dispersion agree on the sign, and span 0.84 eV, or 89% of r²SCAN+rVV10's value. RPBE, without dispersion, has the same sign as r²SCAN+rVV10."}, {"quantity": "segregation energy to the second atomic layer", "definition": "As for the value before, at this site.", "eV": {"r²SCAN+rVV10": -0.17, "HSE06-D3(BJ)": -0.58, "rev-vdW-DF2": 0.08, "RPBE": 0.08}, "agreement": "The slab's 3 methods with dispersion disagree on the sign, and span 0.66 eV, or 388% of r²SCAN+rVV10's value. RPBE, without dispersion, has the opposite sign to r²SCAN+rVV10."}, {"quantity": "segregation energy to the third atomic layer", "definition": "As for the value before, at this site.", "eV": {"r²SCAN+rVV10": -0.31, "HSE06-D3(BJ)": -0.72, "rev-vdW-DF2": -0.11, "RPBE": -0.12}, "agreement": "The slab's 3 methods with dispersion agree on the sign, and span 0.61 eV, or 197% of r²SCAN+rVV10's value. RPBE, without dispersion, has the same sign as r²SCAN+rVV10."}, {"quantity": "segregation energy to the fourth atomic layer", "definition": "As for the value before, at this site.", "eV": {"r²SCAN+rVV10": -0.08, "HSE06-D3(BJ)": -0.46, "rev-vdW-DF2": 0.09, "RPBE": 0.07}, "agreement": "The slab's 3 methods with dispersion disagree on the sign, and span 0.55 eV. RPBE, without dispersion, has the opposite sign to r²SCAN+rVV10."}], "states": {"about": "All of these are r²SCAN+rVV10's, unless a key names another method. An atom's number is its place in the cell, and a bonded neighbour is any atom within about 1.3 times the sum of the covalent radii, which at a saddle can be a mere contact. Atoms' moments are Hirshfeld's. A slab's gap and edges are those of the whole thin slab at its k-points, surface states and underside included, so they aren't the material's own. Those points omit Γ, so they can overstate even the slab's gap, and serve only to compare states. The dipole is the whole cell's, and is positive where its positive end is on top.", "each": [{"state": "Mg in the top atomic layer", "formula": "In₇₉MgN₈₀H₁₆", "forms_relaxed_by_dft": 1, "bonded_neighbours_Å": {"Mg2": "N23 2.01, N22 2.01, N6 2.03"}, "bader_charges_e": {"Mg2": 1.69}, "moments_muB": {"cell": 1.0, "N6": 0.81}, "gap_eV": {"r²SCAN+rVV10": 0.99, "HSE06-D3(BJ)": 1.73}, "band_edges_from_the_vacuum_eV": {"r²SCAN+rVV10": {"highest_filled": -5.28, "lowest_empty": -4.29}, "HSE06-D3(BJ)": {"highest_filled": -5.6, "lowest_empty": -3.87}}, "dipole_e_Å": 0.66, "positions_Å": "Mg2 5.31 2.80 20.67; N6 5.31 4.83 20.69; N22 3.56 2.15 19.92; N23 7.05 2.15 19.92"}, {"state": "Mg in the second atomic layer", "formula": "In₇₉MgN₈₀H₁₆", "forms_relaxed_by_dft": 1, "bonded_neighbours_Å": {"Mg18": "N13 2.01, N22 2.06, N14 2.08, N46 2.12"}, "bader_charges_e": {"Mg18": 1.7}, "moments_muB": {"cell": 1.0, "N14": 0.8}, "gap_eV": {"r²SCAN+rVV10": 0.61, "HSE06-D3(BJ)": 1.46}, "band_edges_from_the_vacuum_eV": {"r²SCAN+rVV10": {"highest_filled": -5.19, "lowest_empty": -4.58}, "HSE06-D3(BJ)": {"highest_filled": -5.51, "lowest_empty": -4.05}}, "dipole_e_Å": 0.63, "positions_Å": "N13 1.82 -0.62 20.91; N14 5.25 -0.73 20.66; Mg18 3.45 0.03 19.93; N22 3.55 2.08 19.89; N46 3.56 -0.70 17.94"}, {"state": "Mg in the third atomic layer", "formula": "In₇₉MgN₈₀H₁₆", "forms_relaxed_by_dft": 1, "bonded_neighbours_Å": {"Mg34": "N53 2.06, N54 2.07, N38 2.10, N22 2.16"}, "bader_charges_e": {"Mg34": 1.7}, "moments_muB": {"cell": 1.0, "N6": 0.72}, "gap_eV": {"r²SCAN+rVV10": 0.42, "HSE06-D3(BJ)": 1.19}, "band_edges_from_the_vacuum_eV": {"r²SCAN+rVV10": {"highest_filled": -5.28, "lowest_empty": -4.86}, "HSE06-D3(BJ)": {"highest_filled": -5.55, "lowest_empty": -4.36}}, "dipole_e_Å": 0.73, "positions_Å": "N22 3.49 2.13 19.83; Mg34 3.52 2.83 17.79; N38 3.55 4.93 17.90; N53 1.80 2.16 16.86; N54 5.26 2.17 16.87"}, {"state": "Mg in the fourth atomic layer", "formula": "In₇₉MgN₈₀H₁₆", "forms_relaxed_by_dft": 1, "bonded_neighbours_Å": {"Mg50": "N46 2.09, N47 2.09, N78 2.09, N54 2.10"}, "bader_charges_e": {"Mg50": 1.7}, "moments_muB": {"cell": 1.0, "N14": 0.73}, "gap_eV": {"r²SCAN+rVV10": 0.38, "HSE06-D3(BJ)": 1.13}, "band_edges_from_the_vacuum_eV": {"r²SCAN+rVV10": {"highest_filled": -5.23, "lowest_empty": -4.85}, "HSE06-D3(BJ)": {"highest_filled": -5.48, "lowest_empty": -4.35}}, "dipole_e_Å": 0.8, "positions_Å": "N46 3.59 -0.68 17.85; N47 7.02 -0.68 17.85; Mg50 5.31 -0.01 16.85; N54 5.31 2.08 16.84; N78 5.31 -0.69 14.87"}, {"state": "Mg in the sixth atomic layer", "formula": "In₇₉MgN₈₀H₁₆", "forms_relaxed_by_dft": 2, "bonded_neighbours_Å": {"Mg82": "N110 2.09, N77 2.10, N78 2.10, N86 2.10"}, "bader_charges_e": {"Mg82": 1.7}, "moments_muB": {"cell": 0.92}, "gap_eV": {"r²SCAN+rVV10": 0.04, "HSE06-D3(BJ)": 0.13}, "band_edges_from_the_vacuum_eV": {"HSE06-D3(BJ)": {"highest_filled": -5.57, "lowest_empty": -5.44}}, "dipole_e_Å": 0.67, "positions_Å": "N77 1.82 -0.69 14.78; N78 5.26 -0.69 14.78; Mg82 3.54 -0.03 13.78; N86 3.54 2.07 13.77; N110 3.54 -0.70 11.80"}]}, "notes_on_the_results": {"doubts": ["In the deep reference the dopant's carrier is spread out, while with the dopant in some shallower sites it's trapped on one other atom. Those values include that trapping, which a hybrid tends to favour."]}, "run_times": ["r²SCAN+rVV10 relaxation in our DFT code, with the learned potential PET-MAD choosing the steps, 6 runs (176 atoms): 980 to 4,474 s each on 32 vCPUs (AMD EPYC, Intel Xeon).", "r²SCAN+rVV10 single point in our DFT code, with a search for lower electronic states, 6 runs (176 atoms): 195 to 652 s each on 32 vCPUs (AMD EPYC, Intel Xeon).", "rev-vdW-DF2 single point in our DFT code, with a search for lower electronic states, 5 runs (176 atoms): 129 to 421 s each on 32 vCPUs (AMD EPYC).", "RPBE single point in our DFT code, with a search for lower electronic states, 5 runs (176 atoms): 112 to 326 s each on 32 vCPUs (AMD EPYC, Intel Xeon).", "HSE06-D3(BJ) single point in our DFT code, with a search for lower electronic states, 5 runs (176 atoms): 686 to 2,639 s each on 60 vCPUs (AMD EPYC, Intel Xeon)."]}